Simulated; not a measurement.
{"formula": "LiEu2(CN2)I3", "space_group": "Fd-3m", "property": "lattice thermal conductivity", "of": {"temperature_K": 600}, "method": {"name": "the phonons' Boltzmann equation with three-phonon, four-phonon and isotope scattering but none by spins, and wave-like tunnelling between branches, on forces from r²SCAN", "program": "The DFT code, phono3py 4.13 and FourPhonon 1.3, with our own scripts for the force constants", "known_error": "In our tests near 300 K, some in PBEsol, crystals that were too anharmonic for this method or had imaginary modes came out at 0.3 to 4 times the measured value."}, "notes": ["The forces are those of the ferromagnetic state that was calculated, at 0 K. Heat that the spins carry is left out, and so is their scattering of phonons. That scattering would lower the lattice's part, above all where the spins are disordered. In our test at 300 K, MnF₂, MnO and MnTe, and NiO and Fe₂O₃ with a U, came out at 0.7 to 1.4 times their measured conductivities, but Cr₂O₃ at 3.4 times.", "Wavevectors q are in the reciprocal axes of the conventional cell.", "The values leave out spin–orbit coupling.", "The remaining notes are on the crystal's structure and ground state.", "r²SCAN can make the volume of a compound of divalent Eu 5% too small.", "r²SCAN puts europium's filled 4f states too high, so the real gap may be much wider than r²SCAN's.", "With spin–orbit coupling a gap in r²SCAN is usually too narrow, so it needn't be nearer the real one than the gap without.", "r²SCAN can choose the wrong magnetic order, or give one to a crystal that really has none."], "caution": "Some of these results are doubtful; see the notes after them.", "values": {"conductivity_W_per_m_K": null}, "structure": {"origin_choice": 2, "cell": {"a": 15.193}, "sites": [["Li", "16c", 0, 0, 0], ["Eu", "32e", 0.283, 0.283, 0.283], ["C", "16d", 0.5, 0.5, 0.5], ["N", "32e", 0.4532, 0.4532, 0.4532], ["I", "48f", 0.3246, 0.125, 0.125]], "relaxed_in": "r²SCAN", "starting_structure": "a measured one from the Crystallography Open Database"}, "ground_state": {"method": "r²SCAN", "program": "dft", "energy_above_hull_meV_per_atom": 0, "magnetic_order": "ferromagnetic"}, "notes_on_the_results": {"notes": ["The conductivity isn't settled, since at 600 K the calculated widths of its phonons are on average 16.5% of their frequencies, counting none as over 100%, and we trust this perturbation theory only up to 8%. Without four-phonon scattering, whose calculated rates are unsure once they are so high, the mean width would be 9.1%. The fitted force constants give no imaginary phonon.", "The solution itself came to 0.46 W/(m K), as a mean over directions. That and the figures below may be far off, and count as no values. In our tests, crystals that were too anharmonic mostly came out at 0.4 to 0.9 times their measured conductivities, but CuI at 4 times. The force constants were fitted to the forces in 26 randomly displaced supercells, with Born charges found by perturbation theory with PBEsol+U, on the crystal as relaxed in that, with a U of 8.8 eV on Eu.", "The heat capacity is 1.58 MJ/(m³ K). In displacements as large as classical thermal motion's, the cubic forces are 24% of the harmonic ones. The strongest bonds set that figure, which says little of a loosely held atom. Over all the modes, most of which carry little heat, the phonons' widths are on average 16.5% of their frequencies, and would be 9.1% without four-phonon scattering. Four-phonon collisions make 22% of the scattering of those that carry the heat.", "Half of the heat is carried by phonons below 27 cm⁻¹, and nine tenths below 82, in a spectrum that reaches 2066 and whose widest gap runs from 1285 to 2011. Half is carried by free paths of over 5.8 nm, in modes that hold 0.53% of the heat capacity. Half is carried by phonons that are faster than 1.6 km/s, and half by those that live longer than 2.9 ps. These medians follow whichever modes still carry the heat, so more scattering can raise them.", "By frequency, 24% of the heat is carried below 20 cm⁻¹, and from there, in steps of 10 cm⁻¹, the shares are 35, 9, 6, 5, 4, 6, 4 and 3%, with 4% above 100. By branch, counted from the lowest at each wavevector, the first 6 carry 20, 21, 26, 1, 0 and 0%, and the other 102 together 31%.", "These are the 8 modes with the largest shares of the heat on this mesh of 125 wavevectors, each with its number of equivalent wavevectors, its frequency, speed and lifetime, and their joint share: branch 3 at q = (1/5, 1/5, 1/5), ×8, 24 cm⁻¹, 3.0 km/s, 5.2 ps, 12.5%; branch 1 at q = (1/5, 1/5, 1/5), ×8, 14 cm⁻¹, 1.8 km/s, 9.0 ps, 7.7%; branch 2 at q = (1/5, 1/5, 1/5), ×8, 14 cm⁻¹, 1.8 km/s, 9.0 ps, 7.7%; branch 3 at q = (2/5, 0, 0), ×6, 29 cm⁻¹, 3.1 km/s, 3.7 ps, 6.7%; branch 3 at q = (2/5, 2/5, 0), ×12, 38 cm⁻¹, 2.6 km/s, 2.9 ps, 6.2%; branch 2 at q = (3/5, 1/5, 1/5), ×24, 25 cm⁻¹, 1.6 km/s, 2.9 ps, 4.0%; branch 2 at q = (2/5, 2/5, 0), ×12, 24 cm⁻¹, 1.7 km/s, 4.0 ps, 3.6%; branch 1 at q = (3/5, 1/5, 1/5), ×24, 24 cm⁻¹, 1.5 km/s, 2.8 ps, 3.3%. The modes nearest Γ also stand for the longer waves that the mesh misses, so their shares, and those of the lowest frequencies, depend on the mesh. The four-phonon rates are sampled at random, so the lifetime and share of a mode that is scattered mostly that way can be far off.", "It would be the same with one isotope of each element, and the same by relaxation times, which treat every collision as resisting the flow. Tunnelling between modes gives 56% of it, or 0.26 W/(m K), which is left out of the shares of the heat above. Our own correction for the longest sound waves, which phono3py's mesh samples poorly, gives 9% of the conductivity. In grains of 100 nm, whose walls scatter every phonon, it is 0.45 W/(m K), or 98% as much. That includes 0.26 W/(m K) of tunnelling, which was calculated again with the walls' scattering added to the modes' widths. Of the heat in those grains, tunnelling aside, half is carried below 29 cm⁻¹ and nine tenths below 84, and the lowest three branches carry 64%. Tunnelling isn't calculated again for the mean value with one isotope of each element, but is held at 0.26 W/(m K). No value is given without four-phonon scattering, since it came out over three times as high or unphysical, as can happen where a mode has almost no three-phonon decay on the mesh.", "By the fitted force constants, the lowest optical mode at Γ is 43 cm⁻¹, with 54% of its kinetic energy on I and 45% on Eu; and the lowest mode of the waves that double the cell, at X, is 30 cm⁻¹, moving the atoms mostly across the wavevector, with 48% of its kinetic energy on Eu and 47% on I. Under 40 cm⁻¹ the fit can be off by tens of cm⁻¹, and can hide a weak instability. A mode can be low because its atoms are heavy, so these shares needn't show which atom is held most loosely.", "At 600 K its phonons are strongly damped. Heat then also shifts their frequencies, which is left out, and can change the value by a third or more.", "A separate calculation of its harmonic spectrum, by frozen waves, found no imaginary mode at its own wavevectors.", "The remaining notes are on the crystal's structure and ground state.", "The competing phase LiI in space group P6_3mc has its ions in tetrahedra, and isn't the usual form, which is rock salt.", "The ground state's band edges weren't searched for again with spin–orbit coupling, so its gap with that may be too wide."]}, "run_times": {"this_property": ["Drawing of randomly displaced supercells: 2 s on 4 vCPUs (AMD EPYC).", "r²SCAN single point, 30 runs (spin-polarised): from 71 s (144 atoms, 2 k-points) to 8.7 min (180 atoms, 6 k-points) on 16 vCPUs, summing to 1.7 h.", "PBEsol+U single point (36 atoms, 16 k-points, spin-polarised): 25 s on 4 vCPUs (Intel Xeon).", "PBEsol+U single point (36 atoms, 4×4×4 k-mesh, spin-polarised): 42 s on 16 vCPUs (Intel Xeon).", "PBEsol+U relaxation (36 atoms, 16 k-points, spin-polarised, 6 steps): 16 s on 16 vCPUs (Intel Xeon).", "PBEsol+U single point with band energies, 2 runs (36 atoms, 4×4×4 k-mesh, spin-polarised): 28 s (bands at 5 k-points) and 37 s (bands at 8 k-points) on 16 vCPUs (Intel Xeon).", "PBEsol+U DFPT permittivity and Born charges with their ground state (36 atoms, 16 k-points, further k-points of its own for the field's response, spin-polarised): 2.1 min on 16 vCPUs (Intel Xeon).", "phono3py and FourPhonon, phonon Boltzmann transport with three-phonon scattering and randomly sampled four-phonon processes, after a fit of force constants to given forces (36 atoms, 125 three-phonon q-points): 1.8 min on 16 vCPUs (AMD EPYC).", "Together these used 28 vCPU-hours."]}}